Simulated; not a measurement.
{"material": "amorphous SiO₂/largely crystalline HfO₂ with an oxide layer of 75% Ti and 25% Ga", "family": "dipole layers between amorphous silica and largely crystalline hafnia", "design": {"dopant": "Ga", "codopant": "Ti", "share": 75}, "added_cations_1e14_per_cm2": {"Ga": 1.81, "Ti": 5.44}, "method": "Learned potentials made this structure. NEP89 quenched the two films, and PET-MAD relaxed them, and then, with every mass set to 25 u, melted the middle of the stack at 5000 K, held it at 3200 K for 4.5 ps, cooled it to 1400 K in 9 ps and then to 100 K, and relaxed it. r²SCAN at 500 eV (PAW, Γ point, dipole correction) then relaxed it for up to 12 steps, towards 0.12 eV/Å. Atoms tagged 0 stayed where the potentials put them, and those tagged 2 moved as one body. The undoped stacks' and crystalline oxides' values were calculated beforehand in the DFT code, with the same PAW files. A threshold shift is the vacuum step of a blank, which is the same stack with a layer of HfO₂, less this stack's.", "check_against_measurements": "This method missed its check: for six elements, differences between mean shifts were 0.32 V off, where 0.25 was allowed and predicting no change gives 0.44. That supports a large change's direction, and not its size. The other quantities are unchecked. No measured shift was compared for Ga. Measured with Ti alone, in other stacks: about +0.25 V for 1 nm of its oxide (Maeng et al., Applied Physics Letters 96, 082905, 2010).", "limits": "There is no silicon channel, gate metal or fixed charge, and the layer was put at the interface by hand. The potentials have no explicit long-range electrostatics. PET-MAD's energies favour large dipoles more than r²SCAN's do, so it probably exaggerates differences between layers. The slab's free faces can set its gap. The melt's height is fixed by an assumed volume for each oxide, which the added thickness mostly repeats.", "note": "This is one small glass. Its step scatters from glass to glass by 0.6 to 1.2 V, depending on the layer, so only the mean of many is a prediction. A state's shares are as the DFT code divides it among the atoms, and another division would give other shares.", "zero_of_the_shifts": "The blank only adds HfO₂ to HfO₂, which should shift nothing, yet its vacuum step lies 0.26 ± 0.05 V from that of the stack with no layer, for an unknown cause. So the zero of these shifts is unsure by about that much, and those from the blank were mostly more negative than the measured ones.", "threshold_shift_of_all_cells_V": {"mean": 0.003, "standard_error": 0.065, "cells": 126, "mean_from_the_stack_with_no_layer": 0.259}, "r2SCAN": {"vacuum_step_hafnia_less_silica_eV": -1.808, "slab_gap_eV": 2.682, "highest_filled_state_shares": {"O": 0.95, "Si": 0.0, "Hf": 0.05, "Ti": 0.0, "Ga": 0.01}, "lowest_empty_state_shares": {"O": 0.2, "Si": 0.0, "Hf": 0.04, "Ti": 0.76, "Ga": 0.0}, "threshold_shift_V": 0.792, "largest_force_left_eV_per_angstrom": 0.062, "dopants": {"Ga": {"effective_coordination_number": 3.69, "oxygen_bond_angstrom": 1.851, "share_of_its_oxygens_on_Si": 0.5, "share_of_its_oxygens_on_Hf": 0.38}, "Ti": {"effective_coordination_number": 4.16, "oxygen_bond_angstrom": 1.858, "share_of_its_oxygens_on_Si": 0.52, "share_of_its_oxygens_on_Hf": 0.48}}, "Si_O_Si_bridges": 37, "oxygens_on_one_Si": 22, "O_O_bonds": 0}, "structure_from_the_learned_potentials": {"cell_angstrom": [10.5, 10.5, 29.0], "elements": "O Si O O O Si Si Si Si O O Si O O O O Si O O O O O O Si O Si O O O O O Si O O O O Si O O Si O O Si O Si Si O O O Si Si Si Si O Si Si O Si O O O Si Si O O O O O O O O O O Hf O O O Hf Hf Hf O O O Hf O O O O Hf Hf Hf Hf O Hf Hf O O O O O Hf Hf O O O Hf Hf Hf O O O O O O O Hf O O O O O O O Hf O O Hf Hf Hf O O Hf O O O O Hf O O O O O O Hf Ti O Ti O Ti O O Ti Ti Ti O O O O O O O O O Ga Ga O O", "tags": "10011101111111000001100011010111011110101011100001010001110100000111000122221112212121111111212211222121222122221112111221121212211122112211221211111111111111111111111", "positions_angstrom": [[5.5, 9.298, 13.733], [4.524, 10.298, 5.859], [1.972, 4.996, 6.405], [3.341, 10.328, 9.958], [1.422, 3.448, 10.013], [3.583, 3.199, 14.94], [3.104, 3.962, 6.975], [0.255, 7.043, 15.921], [6.148, 8.864, 10.77], [1.13, 8.665, 9.998], [9.443, 4.512, 12.462], [1.897, 9.95, 10.588], [1.035, 0.766, 10.214], [7.348, 3.909, 10.905], [4.598, 0.019, 7.497], [3.506, 0.895, 5.196], [0.924, 6.164, 6.87], [7.426, 4.479, 6.252], [9.435, 8.549, 8.569], [7.434, 8.85, 15.616], [7.715, 8.436, 10.894], [1.912, 10.171, 6.801], [0.801, 6.593, 8.44], [9.848, 1.529, 6.203], [10.315, 8.435, 15.17], [8.123, 6.898, 10.878], [3.828, 8.836, 5.635], [7.291, 3.767, 13.679], [4.62, 3.964, 6.308], [5.233, 7.759, 11.478], [2.46, 5.841, 10.708], [0.029, 7.658, 9.385], [3.237, 8.404, 8.154], [2.074, 3.818, 15.298], [7.606, 6.152, 12.253], [1.548, 4.736, 12.832], [3.711, 2.743, 12.165], [7.57, 10.186, 7.452], [3.452, 6.413, 13.196], [2.565, 8.672, 6.679], [2.159, 9.715, 12.153], [9.697, 3.078, 6.61], [1.047, 2.199, 10.984], [6.311, 10.325, 11.422], [5.896, 8.642, 15.219], [2.15, 1.126, 6.079], [9.974, 0.565, 7.516], [9.91, 5.659, 6.486], [6.497, 2.114, 6.839], [2.761, 4.414, 9.964], [7.138, 0.727, 6.269], [7.822, 4.521, 12.364], [8.919, 4.444, 6.958], [8.658, 4.427, 8.577], [4.135, 9.626, 8.782], [7.301, 4.641, 9.433], [5.55, 9.039, 9.296], [2.172, 6.146, 12.298], [6.092, 4.233, 8.454], [1.08, 7.298, 12.709], [2.488, 2.455, 6.975], [8.942, 10.105, 8.335], [6.124, 3.7, 6.911], [1.508, 7.546, 6.196], [8.492, 1.073, 5.424], [7.235, 6.227, 9.701], [8.75, 0.257, 9.833], [9.709, 6.835, 10.535], [3.309, 4.565, 8.44], [6.03, 0.002, 5.323], [0.724, 1.404, 5.346], [3.913, 3.633, 10.834], [3.56, 2.763, 21.986], [5.31, 3.88, 22.267], [0.063, 5.29, 21.786], [5.303, 5.251, 23.736], [6.305, 1.011, 14.988], [9.096, 9.524, 16.513], [2.954, 0.091, 16.114], [7.062, 1.297, 23.377], [7.06, 0.04, 21.795], [9.256, 1.316, 19.378], [1.809, 0.001, 23.749], [5.379, 3.88, 18.006], [7.057, 8.014, 21.978], [9.153, 6.319, 19.714], [2.141, 1.156, 19.684], [4.931, 9.507, 16.238], [7.964, 2.207, 14.823], [4.078, 1.098, 19.756], [0.035, 4.792, 19.433], [0.605, 2.866, 16.507], [3.548, 5.291, 21.786], [8.123, 2.688, 18.719], [8.813, 3.879, 22.27], [8.806, 5.254, 23.737], [5.355, 4.79, 20.012], [3.993, 5.658, 17.915], [8.815, 0.001, 23.747], [5.31, 0.002, 23.75], [5.307, 9.132, 22.277], [3.212, 5.064, 19.714], [3.557, 0.039, 21.793], [2.106, 9.511, 14.765], [0.062, 2.764, 21.988], [3.553, 6.542, 23.371], [1.81, 3.881, 22.274], [0.414, 0.297, 19.709], [0.062, 0.041, 21.789], [0.056, 8.015, 21.981], [5.314, 2.444, 23.797], [1.802, 7.694, 23.801], [6.679, 7.36, 19.308], [3.603, 1.608, 15.099], [5.346, 9.833, 20.068], [3.561, 1.294, 23.377], [8.862, 9.04, 20.152], [3.803, 3.163, 19.053], [7.866, 1.14, 13.004], [1.813, 2.444, 23.804], [5.308, 7.691, 23.799], [10.052, 7.166, 17.369], [9.129, 0.844, 15.894], [7.055, 6.544, 23.366], [1.405, 9.047, 20.16], [7.053, 5.29, 21.782], [6.059, 0.679, 17.031], [8.808, 9.132, 22.273], [0.062, 1.293, 23.377], [7.182, 4.703, 18.269], [10.029, 9.894, 12.558], [10.461, 7.862, 19.307], [7.064, 2.765, 21.983], [8.803, 7.694, 23.798], [7.435, 10.068, 17.918], [1.418, 6.349, 19.466], [1.806, 9.132, 22.274], [3.555, 8.015, 21.987], [10.436, 9.591, 18.085], [1.884, 6.799, 16.092], [1.807, 5.252, 23.748], [8.811, 2.444, 23.804], [4.149, 0.689, 17.796], [0.056, 6.546, 23.371], [7.243, 5.796, 19.797], [1.57, 4.457, 17.655], [0.077, 4.518, 13.799], [3.992, 3.664, 13.48], [2.759, 5.296, 16.595], [4.746, 1.551, 12.394], [10.24, 5.759, 15.076], [9.078, 0.59, 11.611], [0.987, 9.008, 13.36], [6.017, 0.494, 13.054], [1.655, 3.892, 20.239], [2.195, 2.148, 12.148], [9.786, 3.543, 17.844], [5.498, 7.112, 14.904], [10.002, 3.008, 14.803], [6.084, 2.026, 18.889], [7.115, 2.559, 16.755], [8.749, 3.915, 20.193], [1.438, 1.168, 16.85], [7.042, 9.198, 19.567], [4.937, 7.367, 13.176], [10.066, 2.141, 11.646], [4.392, 3.981, 16.119]]}, "structure_after_r2SCAN": {"cell_angstrom": [10.5, 10.5, 29.0], "elements": "O Si O O O Si Si Si Si O O Si O O O O Si O O O O O O Si O Si O O O O O Si O O O O Si O O Si O O Si O Si Si O O O Si Si Si Si O Si Si O Si O O O Si Si O O O O O O O O O O Hf O O O Hf Hf Hf O O O Hf O O O O Hf Hf Hf Hf O Hf Hf O O O O O Hf Hf O O O Hf Hf Hf O O O O O O O Hf O O O O O O O Hf O O Hf Hf Hf O O Hf O O O O Hf O O O O O O Hf Ti O Ti O Ti O O Ti Ti Ti O O O O O O O O O Ga Ga O O", "tags": "10011101111111000001100011010111011110101011100001010001110100000111000122221112212121111111212211222121222122221112111221121212211122112211221211111111111111111111111", "positions_angstrom": [[5.278, 9.595, 13.764], [4.524, 10.298, 5.859], [1.972, 4.996, 6.405], [3.324, 10.324, 9.952], [1.306, 3.59, 9.994], [3.333, 3.476, 15.008], [3.104, 3.962, 6.975], [-0.059, 7.375, 15.904], [6.208, 9.048, 10.827], [1.106, 8.747, 9.97], [9.331, 4.533, 12.486], [1.835, 10.074, 10.528], [1.076, 0.924, 10.086], [7.274, 4.001, 10.903], [4.598, 0.019, 7.497], [3.506, 0.895, 5.196], [0.924, 6.164, 6.87], [7.426, 4.479, 6.252], [9.435, 8.549, 8.569], [7.151, 9.134, 15.653], [7.736, 8.519, 10.831], [1.912, 10.171, 6.801], [0.801, 6.593, 8.44], [9.848, 1.529, 6.203], [10.053, 8.762, 15.136], [8.119, 6.98, 10.813], [3.828, 8.836, 5.635], [7.091, 4.023, 13.682], [4.62, 3.964, 6.308], [5.274, 7.998, 11.586], [2.336, 5.97, 10.683], [0.045, 7.684, 9.376], [3.237, 8.404, 8.154], [1.813, 4.091, 15.343], [7.595, 6.28, 12.198], [1.388, 4.966, 12.869], [3.536, 2.893, 12.202], [7.57, 10.186, 7.452], [3.337, 6.605, 13.125], [2.565, 8.672, 6.679], [1.99, 9.932, 12.124], [9.697, 3.078, 6.61], [0.915, 2.304, 10.925], [6.518, 10.497, 11.51], [5.608, 8.966, 15.276], [2.15, 1.126, 6.079], [9.974, 0.565, 7.516], [9.91, 5.659, 6.486], [6.497, 2.114, 6.839], [2.662, 4.529, 9.948], [7.138, 0.727, 6.269], [7.713, 4.655, 12.348], [8.919, 4.444, 6.958], [8.658, 4.427, 8.577], [4.135, 9.626, 8.782], [7.294, 4.689, 9.411], [5.569, 9.171, 9.365], [2.031, 6.334, 12.263], [6.092, 4.233, 8.454], [0.964, 7.514, 12.689], [2.488, 2.455, 6.975], [8.942, 10.105, 8.335], [6.124, 3.7, 6.911], [1.508, 7.546, 6.196], [8.492, 1.073, 5.424], [7.248, 6.287, 9.636], [8.73, 0.278, 9.806], [9.717, 6.875, 10.528], [3.309, 4.565, 8.44], [6.03, 0.002, 5.323], [0.724, 1.404, 5.346], [3.782, 3.789, 10.886], [3.131, 3.189, 22.056], [4.881, 4.306, 22.337], [-0.366, 5.716, 21.855], [4.874, 5.677, 23.806], [6.08, 1.319, 14.991], [8.821, 9.805, 16.503], [2.659, 0.368, 16.164], [6.634, 1.723, 23.447], [6.632, 0.466, 21.865], [8.797, 1.698, 19.53], [1.38, 0.427, 23.819], [4.975, 4.303, 18.114], [6.628, 8.44, 22.048], [8.756, 6.72, 19.718], [1.704, 1.546, 19.72], [4.641, 9.857, 16.261], [7.789, 2.497, 14.86], [3.64, 1.483, 19.78], [-0.385, 5.171, 19.526], [0.341, 3.196, 16.619], [3.119, 5.717, 21.856], [7.752, 3.069, 18.748], [8.385, 4.305, 22.34], [8.378, 5.68, 23.807], [4.952, 5.212, 20.069], [3.615, 6.03, 17.965], [8.386, 0.427, 23.817], [4.882, 0.428, 23.82], [4.879, 9.558, 22.347], [2.779, 5.474, 19.764], [3.128, 0.465, 21.863], [1.872, 9.817, 14.753], [-0.366, 3.19, 22.058], [3.125, 6.968, 23.441], [1.382, 4.307, 22.344], [-0.033, 0.686, 19.779], [-0.367, 0.467, 21.859], [-0.373, 8.441, 22.051], [4.885, 2.87, 23.867], [1.374, 8.12, 23.87], [6.29, 7.752, 19.365], [3.408, 1.896, 15.241], [4.947, 10.217, 20.149], [3.132, 1.72, 23.447], [8.456, 9.436, 20.212], [3.409, 3.543, 19.159], [7.735, 1.416, 13.1], [1.384, 2.87, 23.874], [4.879, 8.117, 23.869], [9.723, 7.575, 17.346], [8.937, 1.094, 15.868], [6.626, 6.97, 23.436], [0.97, 9.446, 20.234], [6.624, 5.716, 21.851], [5.723, 1.068, 17.048], [8.379, 9.558, 22.343], [-0.367, 1.719, 23.447], [6.796, 5.078, 18.325], [9.819, 10.055, 12.526], [10.067, 8.251, 19.341], [6.635, 3.191, 22.053], [8.375, 8.12, 23.868], [7.053, 10.439, 17.936], [1.017, 6.736, 19.503], [1.377, 9.558, 22.344], [3.127, 8.441, 22.057], [10.029, 9.984, 18.155], [1.569, 7.134, 16.101], [1.378, 5.678, 23.818], [8.382, 2.87, 23.874], [3.795, 0.973, 17.873], [-0.373, 6.972, 23.441], [6.842, 6.187, 19.854], [1.265, 4.827, 17.684], [-0.093, 4.792, 13.844], [3.779, 3.82, 13.527], [2.443, 5.635, 16.605], [4.613, 1.71, 12.368], [9.95, 6.089, 15.05], [8.796, 0.69, 11.596], [0.816, 9.241, 13.323], [5.915, 0.743, 13.114], [1.245, 4.299, 20.306], [2.015, 2.311, 12.152], [9.497, 3.856, 17.966], [5.172, 7.441, 15.002], [9.762, 3.364, 14.941], [5.695, 2.435, 18.837], [6.975, 2.812, 16.774], [8.327, 4.333, 20.256], [1.161, 1.484, 16.868], [6.639, 9.606, 19.6], [4.762, 7.629, 13.226], [9.908, 2.167, 11.506], [4.105, 4.315, 16.18]]}, "run_times": ["melt and quench of 2 cells with the learned potential PET-MAD, 64 runs (167 atoms): 2,525 to 5,817 s each on 4 vCPUs (AMD EPYC, Intel Xeon).", "r²SCAN relaxation, 128 runs (167 atoms): 104 to 1,191 s each on 16 vCPUs (AMD EPYC, Intel Xeon).", "HSE06 single point, 4 runs (167 atoms): 773 to 1,158 s each on 16 vCPUs (Intel Xeon)."]}